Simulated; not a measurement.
{"title": "A matched pair for the selective deposition of Ru: Ru(EtCp)₂, with tBuCOOH as the inhibitor, on Ru(0001) and on SiO₂", "precursor": "Ru(EtCp)₂ [bis(ethylcyclopentadienyl)ruthenium]", "inhibitor": "tBuCOOH [pivalic acid]", "co-reactant": "H₂ [hydrogen]", "series": ["Selective deposition: Ru(EtCp)₂ [bis(ethylcyclopentadienyl)ruthenium], after each inhibitor, on two surfaces. The first is bare Ru(0001), and the second is amorphous SiO₂ with 4.1 OH per nm²"], "method": "Plane-wave PAW DFT, on periodic slabs. Learned potentials quenched any glass and proposed the poses and paths, and r²SCAN+rVV10 refined the lowest, so it gives the structures, bond lengths and charges. The other functionals' energies are single points on those structures, with hybrids only where the slab has a gap. A lower pose or path may exist, and only a few sorts of first reaction were searched. On a layer those were up to three sorts at what is left of the surface, and one attack on the inhibitor.", "known_errors": "Such calculations failed our test of whether they predict a measured selectivity. A kinetic rule, which we fixed beforehand, turned their energies into a call of growth on one surface, on the other, or with no selectivity. It was right for 22 of 50 published cases (44%), where always saying “no selectivity” is right for 25. Of the 25 selective cases it got 6 and had 3 backwards, and it called 9 of the other 25 selective. Where all the functionals agreed it was right for 19 of 38. On 24 further cases it got 11, as does that same guess. This tests the slabs, the energies and that rule together, and says nothing of any one energy's accuracy. The simpler comparisons of rates that are given here weren't tested themselves, and neither they nor the methods' agreement should be read as a forecast of whether or where a film grows. Each surface is one small, ideal patch, which is taken to stay as it is. A rate is that of the most reactive site that was found, however scarce, so a face with few such sites can seem as reactive as one with many. Steps, grain boundaries, dirt, later reactions, the precursor's decomposition in the gas and the growth of nuclei are left out, so a ratio of first steps' rates isn't a film's selectivity. This method's transition states missed our check against measurements: r²SCAN+rVV10 put 18 of 19, mostly of small molecules on silicon and metals, lower against the gas than experiments do, and was off by 0.38 eV on average (76% of their mean size, or 3.7 decades in a rate at 250 °C), and rev-vdW-DF2 by 0.30 eV (59%). A second check judged r²SCAN+rVV10's mean errors by pass marks that we fixed beforehand. Its measurements are mostly of small molecules, and its desorptions mostly of weakly bound ones, near 200 K. The 55 free-energy barriers to desorption from metals were 22% off, mostly too high, which passes, but is no better than guessing one value for all (rev-vdW-DF2 was 30% off, mostly too low, and misses). Without Au and Ag r²SCAN+rVV10's error is 32%, which would miss. The 31 on bare oxides and graphite were 18% off, which passes (rev-vdW-DF2 was 29% off, and misses). The 20 prefactors of desorption were 1.5 decades off, mostly too high, which only just passes, but is no better than guessing one value for all. The 16 free-energy barriers to a first reaction on metals were 26% off, mostly too low, which misses (rev-vdW-DF2 was 26% off, mostly too low, and misses). The 14 free-energy barriers to a layer's decomposition on metals were 51% off, mostly too high, which misses, and is no better than guessing one value for all (rev-vdW-DF2 was 50% off, and misses). The worst was four times too high, in a perfect layer that left its fragments no free site, and 3 more layers gave no value. The 10 chances that a precursor reacts at a collision were 4.2 decades off, too high in 8, which misses, and is no better than guessing one value for all (rev-vdW-DF2 was 4.0 decades off, too high in 8, and misses). About half of those references are our estimates from the dose that saturates a face, whereas the calculation is for its best site. The 12 chances that H₂ or CH₄ reacts at a collision with a metal were 1.6 decades off, too high in 12, which passes (rev-vdW-DF2 was 1.0 decades off, too high in 10, and passes). The 43 full layers' densities were 27% off, which misses. On metals the outcome was right for 42 of 43 molecules that react on heating, and 18 of 27 that leave whole, which misses. Another 5 of its slowest cases hadn't ended. No rate was checked for a precursor of Mo, Ru or Hf, on a native oxide, or for any precursor on a layer. The SiO₂ slab isn't in its lowest form. The values here count from the slab as it was prepared, unless they say otherwise.", "definitions": "Energies are electronic ones, in eV, with no zero-point term. A binding energy, a top and a reaction energy count from the surface and the molecule apart, and are negative where they lie lower. A reaction's top is its highest saddle, or what stands in for one, and its products may lie higher still. Its barrier is that top above the whole molecule's bound state, as it's given. No barrier was searched between that state and the gas or a path's start, so the desorption barrier is taken as the binding's size. A reaction's values are those of the site where its path was followed, and its product may lie lower at another. A table of the fastest reaction's rates takes each method's own fastest at each temperature. But on a layer each reaction's way in from the gas was followed too, and gives the top where it's the harder step. A layer's loss counts from the intact layer, with any co-reactant apart. It's that of one of the better-held molecules, so a weaker one may go sooner, and the last ones later. A method that has no value for it is given r²SCAN+rVV10's in the fates. Those and the uptakes are a freshly dosed layer's, before any co-reactant. A star marks what is bound to the surface, and ·H a molecule or ligand that has taken up a hydrogen.", "rates": {"about": "Rates are by transition-state theory, from each named method's energies on r²SCAN+rVV10's structures, with a value for each temperature. The spread is the range of the methods' logarithms. rev-vdW-DF2 and optB88-vdW are close kin, so their agreement shows little. Gases are ideal, with their translation, rigid rotation, symmetry number and spin. Calculated vibrations are r²SCAN+rVV10's harmonic ones, of the whole molecule and of the surface's light atoms that it engages. A small imaginary one counts as real, and any under 50 cm⁻¹ is raised to that. Estimated vibrations come from a rule of ours, which turns a gas's rigid motions into soft vibrations and is fitted to calculated ones, so their prefactors are only typical ones. On 919 calculated states, most of them outside that fit, it misses the free energy's thermal part by 12% on average (about 13-fold in a rate at 280 °C), and by far more with bulky ligands, so it's shifted to match a like calculated state where there is one. For a bulky precursor that is bonded or reacting on an insulator's layer, that shift instead comes from fits of ours to how tightly its structure is held, made on about 4,000 calculated states. With each face left out in turn, they miss those states' thermal part by 5% on average (about threefold in a rate at 250 °C). They're less sure in the most crowded states, and at a top that is no saddle. On a conductor's layer the same fits are used, and are less sure, since they were made on insulators. They're corrected there by half of their mean miss on the clean face, for that precursor or else for others. Every site is taken to cover 0.2 nm², to match the calculated one, to ignore its neighbours and to trap each molecule that strikes it while it's empty. Desorption follows from that by detailed balance. “At once” marks a constant over kT/h, about 10¹³ s⁻¹, where this theory fails and no spread is given. A reaction's rate is how fast an unreacted site is converted for good, if that were its only reaction. A product can fall back until its by-product leaves, or until a further step uses it up, which is assumed to take a second. Only the time that a site spends unreacted is counted, so a rate can exceed that step's. A layer's group that leaves as a molecule counts as lost only once it's in the gas. An H atom that splits off an arriving molecule on a metal is assumed not to return. The rate includes the wait for a molecule, so it can't exceed the collisions, and methods that all reach that limit may still differ on the barrier. Tunnelling, other conformers and a weakly bound molecule's free gliding are left out, so the spread isn't the whole error. These are single steps on an ideal face, and not rates of growth.", "celsius": [150, 250, 350], "pressures_Pa": {"precursor": 10, "inhibitor": 100, "co-reactant": 100}}, "surfaces": {"Ru(0001)": {"is": "bare Ru(0001)", "work_function_eV": {"r²SCAN+rVV10": 5.15}}, "SiO₂": {"is": "amorphous SiO₂ with 4.1 OH per nm²", "note": "This is one patch of 1.5 nm² of one glass, whose sites differ from each other and from other patches'. It has strained small rings, and hollows about 5 Å deep.", "slab's_band_edges_from_the_vacuum_eV": {"r²SCAN+rVV10": {"highest_filled": -8.15, "lowest_empty": -1.93}, "HSE06-D3(BJ)": {"highest_filled": -9.09, "lowest_empty": -1.75}}}}, "precursor_on_the_clean_surfaces": {"Ru(0001)": {"cell": "1.01 nm², 64 atoms before the gas, 3×3 k-points and 510 eV", "doubts": ["Some of these results are doubtful; see the notes after them."], "whole_molecule": {"held_by": "3 bonds between its Ru and the face's Ru and 5 bonds between its C and the face's Ru", "shortest_distances_Å": {"its Ru to the face's Ru": 2.56, "its C to the face's Ru": 2.14}, "its_most_stretched_bond": "Ru–C, by 114%", "bader_charge_of_the_bound_molecule_e": -0.38, "binding_energy_eV": {"r²SCAN+rVV10": -3.15, "rev-vdW-DF2": -2.7, "optB88-vdW": -2.62, "spread": "0.53 eV (17%)"}, "vibrations": "calculated", "desorption": {"log10_prefactor_per_second_at_250_C": 18.1, "log10_rate_constant_per_second": {"r²SCAN+rVV10": [-20.3, -13.0, -8.0], "rev-vdW-DF2": [-15.0, -8.6, -4.3], "optB88-vdW": [-14.0, -7.9, -3.7], "spread": [6.3, 5.1, 4.3]}}}, "fastest_reaction_by_r²SCAN+rVV10_at_250_C": {"equation": "Ru(EtCp)₂ → C₁₄H₁₇Ru* + H*, by C–H scission", "doubts": ["Its top is the highest structure on the lowest way through all that DFT's search calculated, and may be no true saddle.", "Some of these results are doubtful; see the notes after them."], "sort": "scission of one of its C–H bonds", "lengths_at_its_top_Å": {"C–H, parting": 1.44}, "bader_charge_of_the_gas's_atoms_at_its_end_e": -0.59, "barrier_eV": {"r²SCAN+rVV10": 0.21, "rev-vdW-DF2": 0.18, "optB88-vdW": 0.22, "spread": "0.04 eV (19%)"}, "reaction_energy_eV": {"r²SCAN+rVV10": -3.94, "rev-vdW-DF2": -3.44, "optB88-vdW": -3.31, "spread": "0.63 eV (16%)"}, "vibrations": "calculated", "log10_prefactor_per_second_at_250_C": 13.0, "notes_on_the_results": {"doubts": ["An approximate top stands in for its transition state, so its rate is rough.", "On its path the molecule comes near its periodic image, so the values include that contact."]}}, "log10_rate_of_the_fastest_reaction_per_site_per_second": {"r²SCAN+rVV10": [4.2, 4.1, 4.1], "rev-vdW-DF2": [4.2, 4.1, 4.1], "optB88-vdW": [4.2, 4.1, 4.1], "spread": [0.0, 0.0, 0.0]}, "other_reactions": [{"equation": "Ru(EtCp)₂ → Ru(EtCp)* + EtCp*", "no_result": "DFT followed it, but its top, its product or its rate was unsound, so its values are left out. As calculated it wasn't clearly faster than those that are given, though it might be."}], "notes_on_the_results": {"doubts": ["The bound molecule comes within 2.3 Å of its periodic image, so its energy includes that contact.", "The bound molecule has a bond far longer than in the gas (Ru–C, by 114%), so it's only loosely called whole. Its binding, and the barriers that count from it, are those of a molecule that has already opened or partly come apart."]}}, "SiO₂": "It isn't given here."}, "inhibitor_on_the_clean_surfaces": {"Ru(0001)": {"cell": "1.01 nm², 64 atoms before the gas, 3×3 k-points and 540 eV", "whole_molecule": {"held_by": "1 bond between its O and the face's Ru", "shortest_distances_Å": {"its O to the face's Ru": 2.13}, "its_most_stretched_bond": "O–H, by 4%", "bader_charge_of_the_bound_molecule_e": -0.05, "binding_energy_eV": {"r²SCAN+rVV10": -1.27, "rev-vdW-DF2": -1.05, "optB88-vdW": -1.12, "spread": "0.22 eV (17%)"}, "vibrations": "calculated", "desorption": {"log10_prefactor_per_second_at_250_C": 17.4, "log10_rate_constant_per_second": {"r²SCAN+rVV10": [3.0, 5.8, 7.6], "rev-vdW-DF2": [5.6, 7.9, 9.4], "optB88-vdW": [4.8, 7.2, 8.8], "spread": [2.6, 2.1, 1.8]}}}, "fastest_reaction_by_r²SCAN+rVV10_at_250_C": {"equation": "tBuCOOH → O₂CtBu* + H*, by O–H scission", "doubts": ["Some of these results are doubtful; see the notes after them."], "sort": "scission of its O–H bond", "lengths_at_its_top_Å": {"O–H, parting": 1.26}, "bader_charge_of_the_gas's_atoms_at_its_end_e": -0.88, "barrier_eV": {"r²SCAN+rVV10": 0.37, "rev-vdW-DF2": 0.39, "optB88-vdW": 0.42, "spread": "0.05 eV (14%)"}, "top_eV": {"r²SCAN+rVV10": -0.9, "rev-vdW-DF2": -0.66, "optB88-vdW": -0.7, "spread": "0.24 eV (27%)"}, "reaction_energy_eV": {"r²SCAN+rVV10": -2.4, "rev-vdW-DF2": -2.06, "optB88-vdW": -2.11, "spread": "0.34 eV (14%)"}, "vibrations": "calculated", "log10_prefactor_per_second_at_250_C": 12.9, "notes_on_the_results": {"doubts": ["Its reaction energy is that of a lower form of the product, to which no way was calculated."]}}, "log10_rate_of_the_fastest_reaction_per_site_per_second": {"r²SCAN+rVV10": [5.4, 5.4, 5.3], "rev-vdW-DF2": [5.4, 5.4, 5.3], "optB88-vdW": [5.4, 5.4, 5.3], "spread": [0.0, 0.0, 0.0]}, "other_reactions": [{"equation": "tBuCOOH → C₅H₉O₂* + H*, by C–H scission", "r²SCAN+rVV10": {"reaction_energy_eV": -1.12}}]}, "SiO₂": {"cell": "1.45 nm², 101 atoms before the gas, 1×1 k-points and 540 eV", "whole_molecule": {"held_by": "2 hydrogen bonds between its O and the face's H and 1 hydrogen bond between its H and the face's O", "shortest_distances_Å": {"its O to the face's H": 1.74, "its H to the face's O": 1.83}, "bader_charge_of_the_bound_molecule_e": 0.04, "binding_energy_eV": {"r²SCAN+rVV10": -1.32, "rev-vdW-DF2": -1.24, "optB88-vdW": -1.47, "HSE06-D3(BJ)": -1.36, "ωB97M-V": -1.3, "spread": "0.23 eV (17%)"}, "vibrations": "calculated", "desorption": {"log10_prefactor_per_second_at_250_C": 18.7, "log10_rate_constant_per_second": {"r²SCAN+rVV10": [4.1, 6.9, 8.8], "rev-vdW-DF2": [5.1, 7.7, 9.5], "optB88-vdW": [2.3, 5.4, 7.6], "HSE06-D3(BJ)": [3.6, 6.5, 8.5], "ωB97M-V": [4.4, 7.1, 8.9], "spread": [2.8, 2.3, 1.9]}}}, "fastest_reaction_by_r²SCAN+rVV10_at_250_C": {"equation": "OH* + tBuCOOH → O₂CtBu* + H₂O", "doubts": ["Some of these results are doubtful; see the notes after them."], "sort": "condensation of its O–H with the face's O–H group", "lengths_at_its_top_Å": {"O–H, parting": 1.03, "Si–O, parting": 1.71, "H–O, forming": 1.47, "Si–O, forming": 1.99}, "barrier_eV": {"r²SCAN+rVV10": 1.21, "rev-vdW-DF2": 1.19, "optB88-vdW": 1.25, "HSE06-D3(BJ)": 1.27, "ωB97M-V": 1.22, "spread": "0.08 eV (7%)"}, "top_eV": {"r²SCAN+rVV10": -0.11, "rev-vdW-DF2": -0.04, "optB88-vdW": -0.22, "HSE06-D3(BJ)": -0.1, "ωB97M-V": -0.08, "spread": "0.18 eV (164%)"}, "reaction_energy_with_the_by_product_in_the_gas_eV": {"r²SCAN+rVV10": -0.14, "rev-vdW-DF2": -0.07, "optB88-vdW": -0.25, "HSE06-D3(BJ)": -0.16, "ωB97M-V": -0.2, "spread": "0.18 eV (129%)"}, "the_same_with_the_product_settled_to_a_lower_form_which_the_rates_do_not_use_eV": {"r²SCAN+rVV10": -0.32, "rev-vdW-DF2": -0.26, "optB88-vdW": -0.41, "HSE06-D3(BJ)": -0.36, "ωB97M-V": -0.37, "spread": "0.15 eV (47%)"}, "desorption_barrier_of_the_by_product_eV": {"r²SCAN+rVV10": 0.33, "rev-vdW-DF2": 0.28, "optB88-vdW": 0.33, "HSE06-D3(BJ)": 0.28, "ωB97M-V": 0.3, "spread": "0.05 eV (15%)"}, "vibrations": "calculated", "log10_prefactor_per_second_at_250_C": 12.5, "notes_on_the_results": {"doubts": ["One of its bonds parts where no saddle was located, so its saddle is that of another stage."]}}, "log10_rate_of_the_fastest_reaction_per_site_per_second": {"r²SCAN+rVV10": [-1.7, -0.6, -0.6], "rev-vdW-DF2": [-1.7, -1.2, -1.2], "optB88-vdW": [-2.2, 0.3, 0.3], "HSE06-D3(BJ)": [-2.3, -0.7, -0.7], "ωB97M-V": [-1.8, -0.8, -0.8], "spread": [0.6, 1.5, 1.5]}, "other_reactions": [{"equation": "tBuCOOH → O₂CtBu* + H*, by O–H scission, opening one of the face's Si–O bonds", "doubts": ["Some of these results are doubtful; see the notes after them."], "r²SCAN+rVV10": {"reaction_energy_eV": -0.81}, "notes_on_the_results": {"doubts": ["At 250 °C its product mostly falls back.", "Its reaction energy is that of a lower form of the product, to which no way was calculated."]}}]}}, "inhibitor_layers": {"Ru(0001)": {"form": "a layer of C₅H₉O₂ from tBuCOOH, held by O–Ru bonds (tBuCOOH → C₅H₉O₂* + ½ H₂)", "molecules_in_the_cell": 6, "molecules_per_nm2": 3.8, "height_Å": 5.9, "bonds_to_the_face": {"O–Ru": {"for_each_molecule": 2.0, "mean_Å": 2.1}}, "share_of_the_face_hidden_from_above": 0.93, "widest_opening_from_above_Å": 3.1, "widest_opening_with_one_missing_Å": 3.4, "energy_of_adding_the_first_eV": {"r²SCAN+rVV10": -1.71, "rev-vdW-DF2": -1.48, "optB88-vdW": -1.61, "spread": "0.23 eV (13%)"}, "loss_by_heat": {"equation": "C₅H₉O₂* → C₅H₉O* + O*", "doubts": ["An acid's layer on a metal may also decompose by C–H scission, which wasn't searched, and so may go far sooner than this.", "Some of these results are doubtful; see the notes after them."], "top_eV": {"r²SCAN+rVV10": 0.92, "rev-vdW-DF2": 0.88, "optB88-vdW": 0.96, "spread": "0.08 eV (9%)"}, "reaction_energy_eV": {"r²SCAN+rVV10": 0.44, "rev-vdW-DF2": 0.44, "optB88-vdW": 0.48, "spread": "0.04 eV (9%)"}, "vibrations": "calculated and estimated", "log10_rate_of_crossing_its_top_per_molecule_per_second": {"r²SCAN+rVV10": [2.8, 4.8, 6.1], "rev-vdW-DF2": [3.3, 5.2, 6.5], "optB88-vdW": [2.4, 4.4, 5.9], "spread": [0.9, 0.8, 0.6]}, "notes_on_the_results": {"doubts": ["By r²SCAN+rVV10 at 250 °C its product mostly falls back, so its rate of crossing is an upper limit on its decomposing by this path.", "In C₅H₉O₂* → C₅H₉O* + O* nothing was followed to the gas. Its products lie where the path ended, which may be far above their lowest places. So the molecule may decompose nearly as fast as it crosses that top.", "The layer is crowded, in that its weakest molecule gains 0.6 eV less than a lone one in r²SCAN+rVV10. Any one molecule's loss can relieve that, so a fast loss may only thin the layer."]}}, "loss_by_H₂": {"equation": "C₅H₉O₂* + H₂ → tBuCOOH + H*", "doubts": ["Some of these results are doubtful; see the notes after them."], "top_eV": {"r²SCAN+rVV10": 0.11, "rev-vdW-DF2": 0.19, "optB88-vdW": 0.27, "spread": "0.16 eV (145%)"}, "note": "In r²SCAN+rVV10 its top is crossed far faster than this, and the rate is set by the escape of what leaves.", "reaction_energy_with_the_by_product_adsorbed_eV": {"r²SCAN+rVV10": -0.28, "rev-vdW-DF2": -0.24, "optB88-vdW": -0.14, "spread": "0.14 eV (50%)"}, "vibrations": "calculated", "log10_rate_per_molecule_per_second": {"r²SCAN+rVV10": [-1.2, 0.9, 2.3], "rev-vdW-DF2": [1.7, 2.2, 2.4], "optB88-vdW": [-1.8, 0.4, 1.5], "spread": [3.5, 1.8, 0.9]}, "notes_on_the_results": {"doubts": ["This is of H₂'s binding. The bound molecule has a bond far longer than in the gas (H–H, by 20%), so it's only loosely called whole.", "The layer is crowded, in that its weakest molecule gains 0.6 eV less than a lone one in r²SCAN+rVV10. Any one molecule's loss can relieve that, so a fast loss may only thin the layer."]}}}, "SiO₂": {"form": "a layer of C₅H₉O₂ from tBuCOOH, held by O–Si bonds, in place of some of the face's OH (tBuCOOH + OH* → C₅H₉O₂* + H₂O)", "molecules_in_the_cell": 4, "molecules_per_nm2": 2.8, "height_Å": 3.9, "bonds_to_the_face": {"O–Si": {"for_each_molecule": 1.0, "mean_Å": 1.65}}, "hydrogen_bonds": {"the face's O–H to its O": {"for_each_molecule": 0.2, "mean_Å": 1.72}}, "share_of_the_face_hidden_from_above": 0.78, "widest_opening_from_above_Å": 2.5, "widest_opening_with_one_missing_Å": 5.6, "face's_protons_left_in_the_cell": {"O–H": 2}, "energy_of_adding_the_first_eV": {"r²SCAN+rVV10": -0.32, "rev-vdW-DF2": -0.27, "optB88-vdW": -0.41, "HSE06-D3(BJ)": -0.35, "ωB97M-V": -0.37, "spread": "0.14 eV (44%)"}, "loss_by_heat": {"equation": "C₅H₉O₂* + H* → tBuCOOH", "doubts": ["Some of these results are doubtful; see the notes after them."], "top_eV": {"r²SCAN+rVV10": 1.27, "rev-vdW-DF2": 1.01, "optB88-vdW": 1.04, "HSE06-D3(BJ)": 1.26, "ωB97M-V": 1.25, "spread": "0.26 eV (20%)"}, "reaction_energy_with_the_by_product_in_the_gas_eV": {"r²SCAN+rVV10": 1.79, "rev-vdW-DF2": 1.45, "optB88-vdW": 1.68, "HSE06-D3(BJ)": 1.74, "ωB97M-V": 1.8, "spread": "0.35 eV (20%)"}, "vibrations": "calculated", "log10_rate_per_molecule_per_second": {"r²SCAN+rVV10": [-2.2, 1.2, 3.2], "rev-vdW-DF2": [1.3, 3.7, 5.3], "optB88-vdW": [-0.8, 2.8, 4.9], "HSE06-D3(BJ)": [-1.8, 1.3, 3.3], "ωB97M-V": [-2.3, 1.2, 3.3], "spread": [3.6, 2.5, 2.1]}, "notes_on_the_results": {"doubts": ["The step C₅H₉O₂* + H* → tBuCOOH uses up a cell's 2 remaining acidic H, so by itself it can take at most 2 of its 4 molecules, and only thins the layer.", "The layer is crowded, in that its weakest molecule gains 0.4 eV less than a lone one in r²SCAN+rVV10. Any one molecule's loss can relieve that, so a fast loss may only thin the layer."]}}, "loss_by_H₂": {"equation": "C₅H₉O₂* + H₂ → tBuCOOH + H*", "doubts": ["Some of these results are doubtful; see the notes after them."], "top_eV": {"r²SCAN+rVV10": 1.57, "rev-vdW-DF2": 1.46, "optB88-vdW": 1.54, "HSE06-D3(BJ)": 1.56, "ωB97M-V": 1.73, "spread": "0.27 eV (17%)"}, "vibrations": "calculated", "log10_rate_per_molecule_per_second": {"r²SCAN+rVV10": [-16.5, -12.8, -10.2], "rev-vdW-DF2": [-15.2, -11.7, -9.3], "optB88-vdW": [-16.2, -12.5, -10.0], "HSE06-D3(BJ)": [-16.3, -12.6, -10.1], "ωB97M-V": [-18.4, -14.3, -11.5], "spread": [3.2, 2.6, 2.2]}, "notes_on_the_results": {"doubts": ["The layer is crowded, in that its weakest molecule gains 0.4 eV less than a lone one in r²SCAN+rVV10. Any one molecule's loss can relieve that, so a fast loss may only thin the layer."]}}}}, "precursor_on_a_full_layer": {"Ru(0001)": {"note": "These take the layer as given, though r²SCAN+rVV10 doesn't show it to stay at 150 or 250 or 350 °C.", "cell": "1.57 nm², with 196 atoms in the slab and its layer, 2×2 k-points and a cutoff of 540 eV", "not_searched": ["The clean face's reaction Ru(EtCp)₂ → Ru(EtCp)* + EtCp* wasn't searched here."], "whole_molecule": {"held_by": "no bond or hydrogen bond, going by distances", "shortest_distances_Å": {"its H to an inhibitor's H": 2.09}, "height_of_its_Ru_above_the_undisturbed_layer's_highest_heavy_atom_Å": 3.1, "bader_charge_of_the_bound_molecule_e": 0.0, "binding_energy_eV": {"r²SCAN+rVV10": -0.67, "rev-vdW-DF2": -0.58, "optB88-vdW": -0.85, "spread": "0.27 eV (40%)"}, "vibrations": "estimated", "desorption": {"log10_prefactor_per_second_at_250_C": 18.2, "log10_rate_constant_per_second": {"r²SCAN+rVV10": [11.5, 12.9, "at once"], "rev-vdW-DF2": [12.6, "at once", "at once"], "optB88-vdW": [9.4, 11.1, 12.2], "spread": [3.2, null, null]}}}, "fastest_reaction_by_r²SCAN+rVV10_at_250_C": {"equation": "Ru(EtCp)₂ → C₁₄H₁₇Ru* + H*, by C–H scission", "doubts": ["Some of these results are doubtful; see the notes after them."], "sort": "scission of one of its C–H bonds", "lengths_at_its_top_Å": {"C–H, parting": 1.64}, "barrier_eV": {"r²SCAN+rVV10": 1.1, "rev-vdW-DF2": 1.36, "optB88-vdW": 1.41, "spread": "0.31 eV (28%)"}, "reaction_energy_eV": {"r²SCAN+rVV10": -0.14, "rev-vdW-DF2": 0.3, "optB88-vdW": 0.11, "spread": "0.44 eV (314%)"}, "vibrations": "estimated", "log10_prefactor_per_second_at_250_C": 11.8, "notes_on_the_results": {"doubts": ["By r²SCAN+rVV10 at 250 °C its H could return within a second, so its rate holds only if that H is carried off.", "Its saddle wasn't followed down to the reactants and the products.", "The search moved inhibitors by up to 2.2 Å across the face, and the energies include that. No barrier to those moves was calculated, so the layer may block more than this shows."]}}, "log10_rate_of_the_fastest_reaction_per_site_per_second": {"r²SCAN+rVV10": [-6.2, -5.5, -5.0], "rev-vdW-DF2": [-10.4, -8.9, -7.9], "optB88-vdW": [-7.7, -6.7, -6.0], "spread": [4.2, 3.4, 2.9]}}, "SiO₂": {"note": "These take the layer as given, though r²SCAN+rVV10 doesn't show it to stay at 250 or 350 °C.", "cell": "1.45 nm², with 157 atoms in the slab and its layer, 1×1 k-points and a cutoff of 540 eV", "whole_molecule": {"held_by": "no bond or hydrogen bond, going by distances", "shortest_distances_Å": {"its H to an inhibitor's H": 2.19}, "height_of_its_Ru_above_the_undisturbed_layer's_highest_heavy_atom_Å": 0.9, "bader_charge_of_the_bound_molecule_e": 0.01, "binding_energy_eV": {"r²SCAN+rVV10": -0.66, "rev-vdW-DF2": -0.57, "optB88-vdW": -0.95, "HSE06-D3(BJ)": -0.65, "ωB97M-V": -0.81, "spread": "0.38 eV (58%)"}, "vibrations": "estimated", "desorption": {"log10_prefactor_per_second_at_250_C": 18.2, "log10_rate_constant_per_second": {"r²SCAN+rVV10": [11.7, 12.9, "at once"], "rev-vdW-DF2": [12.8, "at once", "at once"], "optB88-vdW": [8.3, 10.2, 11.5], "HSE06-D3(BJ)": [11.8, "at once", "at once"], "ωB97M-V": [9.9, 11.5, 12.6], "spread": [4.5, null, null]}}}, "fastest_reaction_by_r²SCAN+rVV10_at_250_C": {"equation": "O–H* + Ru(EtCp)₂ → O–Ru(EtCp)* + EtCpH", "sort": "exchange of its EtCp with the face's O–H", "lengths_at_its_top_Å": {"O–H, parting": 1.31, "H–C, forming": 1.32, "Ru–O, forming": 2.31}, "barrier_eV": {"r²SCAN+rVV10": 3.34, "rev-vdW-DF2": 3.34, "optB88-vdW": 3.14, "HSE06-D3(BJ)": 3.55, "ωB97M-V": 3.54, "spread": "0.41 eV (12%)"}, "reaction_energy_with_the_by_product_in_the_gas_eV": {"r²SCAN+rVV10": 1.98, "rev-vdW-DF2": 2.02, "optB88-vdW": 1.64, "HSE06-D3(BJ)": 2.07, "ωB97M-V": 2.02, "spread": "0.43 eV (22%)"}, "desorption_barrier_of_the_by_product_eV": "The products lie under 0.1 eV higher apart than where the path ended, which may be a strained state.", "vibrations": "estimated", "log10_prefactor_per_second_at_250_C": 11.8}, "log10_rate_of_the_fastest_reaction_per_site_per_second": {"r²SCAN+rVV10": [-34.1, -28.1, -23.9], "rev-vdW-DF2": [-35.2, -29.0, -24.7], "optB88-vdW": [-28.3, -23.4, -20.0], "HSE06-D3(BJ)": [-36.7, -30.2, -25.7], "ωB97M-V": [-34.6, -28.5, -24.3], "spread": [8.4, 6.8, 5.7]}}}, "precursor_on_a_layer_with_one_molecule_missing": {"Ru(0001)": {"note": "These take the layer as given, though r²SCAN+rVV10 doesn't show it to stay at 150 or 250 or 350 °C.", "cell": "1.57 nm², with 180 atoms in the slab and its layer, 2×2 k-points and a cutoff of 540 eV", "doubts": ["Some of these results are doubtful; see the notes after them."], "not_searched": ["The clean face's reaction Ru(EtCp)₂ → Ru(EtCp)* + EtCp* wasn't searched here.", "The products of an attack at the O that anchors the inhibitor, with a ligand going to the face's Ru didn't keep their bonds as DFT relaxed them."], "whole_molecule": {"held_by": "no bond or hydrogen bond, going by distances", "shortest_distances_Å": {"its H to an inhibitor's H": 2.13}, "height_of_its_Ru_above_the_undisturbed_layer's_highest_heavy_atom_Å": 2.3, "bader_charge_of_the_bound_molecule_e": 0.01, "binding_energy_eV": {"r²SCAN+rVV10": -0.65, "rev-vdW-DF2": -0.51, "optB88-vdW": -0.81, "spread": "0.30 eV (46%)"}, "vibrations": "estimated", "desorption": {"log10_rate_constant_per_second": {"r²SCAN+rVV10": [11.8, "at once", "at once"], "rev-vdW-DF2": ["at once", "at once", "at once"], "optB88-vdW": [9.9, 11.6, 12.6]}}}, "fastest_reaction_by_r²SCAN+rVV10_at_250_C": {"equation": "Ru(EtCp)₂ → C₁₄H₁₇Ru* + H*, by C–H scission", "doubts": ["Its way in between the inhibitors wasn't followed all the way from the gas, and may have a higher point.", "Some of these results are doubtful; see the notes after them."], "sort": "scission of one of its C–H bonds", "lengths_at_its_top_Å": {"C–H, parting": 1.63}, "barrier_eV": {"r²SCAN+rVV10": 0.88, "rev-vdW-DF2": 1.07, "optB88-vdW": 1.18, "spread": "0.30 eV (34%)"}, "reaction_energy_eV": {"r²SCAN+rVV10": -0.61, "rev-vdW-DF2": -0.14, "optB88-vdW": -0.29, "spread": "0.47 eV (77%)"}, "vibrations": "estimated", "log10_prefactor_per_second_at_250_C": 12.6, "notes_on_the_results": {"doubts": ["By r²SCAN+rVV10 at 250 °C its H could return within a second, so its rate holds only if that H is carried off.", "Its saddle wasn't followed down to the reactants and the products.", "The search moved inhibitors by up to 2.4 Å across the face, and the energies include that. No barrier to those moves was calculated, so the layer may block more than this shows."]}}, "log10_rate_of_the_fastest_reaction_per_site_per_second": {"r²SCAN+rVV10": [-3.0, -2.8, -2.6], "rev-vdW-DF2": [-7.0, -6.0, -5.3], "optB88-vdW": [-4.7, -4.2, -3.8], "spread": [4.0, 3.2, 2.7]}, "notes_on_the_results": {"doubts": ["The search moved inhibitors by up to 2.1 Å across the face, and the energies include that. No barrier to those moves was calculated, so the layer may block more than this shows."]}}, "SiO₂": {"note": "These take the layer as given, though r²SCAN+rVV10 doesn't show it to stay at 250 or 350 °C.", "cell": "1.45 nm², with 143 atoms in the slab and its layer, 1×1 k-points and a cutoff of 540 eV", "whole_molecule": {"held_by": "no bond or hydrogen bond, going by distances", "shortest_distances_Å": {"its H to the face's O": 2.48}, "height_of_its_Ru_above_the_undisturbed_layer's_highest_heavy_atom_Å": 0.1, "bader_charge_of_the_bound_molecule_e": 0.01, "binding_energy_eV": {"r²SCAN+rVV10": -0.95, "rev-vdW-DF2": -0.9, "optB88-vdW": -1.29, "HSE06-D3(BJ)": -1.02, "ωB97M-V": -1.08, "spread": "0.39 eV (41%)"}, "vibrations": "estimated", "desorption": {"log10_prefactor_per_second_at_250_C": 18.2, "log10_rate_constant_per_second": {"r²SCAN+rVV10": [8.2, 10.1, 11.4], "rev-vdW-DF2": [8.9, 10.7, 11.9], "optB88-vdW": [4.2, 6.9, 8.7], "HSE06-D3(BJ)": [7.4, 9.5, 10.9], "ωB97M-V": [6.7, 8.9, 10.4], "spread": [4.7, 3.8, 3.2]}}}, "fastest_reaction_by_r²SCAN+rVV10_at_250_C": {"equation": "O–H* + Ru(EtCp)₂ → O–Ru(EtCp)* + EtCpH", "doubts": ["Some of these results are doubtful; see the notes after them."], "sort": "exchange of its EtCp with the face's O–H", "lengths_at_its_top_Å": {"O–H, parting": 1.17, "H–C, forming": 1.43, "Ru–O, forming": 2.17}, "barrier_eV": {"r²SCAN+rVV10": 2.05, "rev-vdW-DF2": 2.1, "optB88-vdW": 1.98, "HSE06-D3(BJ)": 2.29, "ωB97M-V": 2.33, "spread": "0.35 eV (17%)"}, "reaction_energy_with_the_by_product_in_the_gas_eV": {"r²SCAN+rVV10": 1.84, "rev-vdW-DF2": 1.92, "optB88-vdW": 1.59, "HSE06-D3(BJ)": 1.95, "ωB97M-V": 1.77, "spread": "0.36 eV (20%)"}, "vibrations": "estimated", "log10_prefactor_per_second_at_250_C": 12.6, "notes_on_the_results": {"doubts": ["Its saddle wasn't followed down to the reactants and the products."]}}, "log10_rate_of_the_fastest_reaction_per_site_per_second": {"r²SCAN+rVV10": [-17.5, -13.6, -10.9], "rev-vdW-DF2": [-18.5, -14.4, -11.7], "optB88-vdW": [-12.8, -11.2, -8.8], "HSE06-D3(BJ)": [-19.0, -14.7, -12.1], "ωB97M-V": [-17.0, -13.6, -11.6], "spread": [6.2, 3.5, 3.3]}}}, "comparison": {"about": "These are calculated steps on ideal slabs, and no forecast of whether or where a film grows, even where the methods agree. A rule that we built on such steps called 22 of 50 published cases of selective deposition rightly (44%), where always saying “no selectivity” gets 25. What follows comes from the same states as the rates above. The precursor's uptake is how often an empty site gains it for at least a second. Where the bound molecule stays that long, every collision is assumed to count, less any that a calculated saddle before that state turns back. Otherwise it's the collisions times the chance of its likeliest reaction that leaves its central atom there. It has a range where a product can fall back or carry that atom off, or where the whole molecule, if it ignored its neighbours, would fill most sites but leaves within a second, as the further step that uses that state up takes a second or no time. Where r²SCAN+rVV10 has a by-product leave within that second, its calculated exit is the further step, and gives no range. By our own criterion the inhibitor stays where a lone molecule takes the layer's form within 100 s at 100 Pa, and then can't return to the gas within a second. A form that loses an H to a metal, or an acidic one to a bare metallic nitride's N or a metal's adsorbed O (whose hop to the metal is assumed), stays instead unless it's over 0.2 eV uphill in free energy, with that H adsorbed or gone as H₂ at 0.1 Pa, and always where we lack the H's energy. The layer is then taken to be complete, unless heat removes one of its molecules, or takes one over the top of a scission on a metal (other than a β hydrogen's), within a second, which may only thin it, and the precursor then has no rate. Nor has it where a form that wouldn't last crosses such a top, or loses one of two fragments other than H, sooner than it returns to the gas. Otherwise, where no form stays the surface is taken to be clean, though a few molecules may still break there, and where only another form does, whose layer wasn't calculated, the precursor has no rate. A layer is full by our own cut-off on what a further molecule gains, and a missing molecule's site is as it was before the inhibitor came. Further bonds, cross-links and reactions of a molecule's leftover ligands are left out, and only a few sorts of loss were searched. A form that has given off a by-product is assumed not to return, though on a hydroxylated oxide it might, by taking a neighbouring OH's proton.", "the_inhibitor's_fate": {"Ru(0001)": {"note": "These leave out a possible way of decomposing, which wasn't searched.", "r²SCAN+rVV10": ["thins or decomposes", "thins or decomposes", "thins or decomposes"], "rev-vdW-DF2": ["thins or decomposes", "thins or decomposes", "thins or decomposes"], "optB88-vdW": ["thins or decomposes", "thins or decomposes", "thins or decomposes"]}, "SiO₂": {"r²SCAN+rVV10": ["stays", "is thinned by heat", "is thinned by heat"], "rev-vdW-DF2": ["is thinned by heat", "is thinned by heat", "is thinned by heat"], "optB88-vdW": ["reacts too slowly to stay", "is thinned by heat", "is thinned by heat"], "HSE06-D3(BJ)": ["reacts too slowly to stay", "is thinned by heat", "is thinned by heat"], "ωB97M-V": ["stays", "is thinned by heat", "is thinned by heat"]}}, "at_250_C": {"the inhibitor": "By r²SCAN+rVV10, on Ru(0001) the inhibitor thins or decomposes, and on SiO₂ it is thinned by heat. On Ru(0001) heat breaks up a better-held molecule of the layer in very roughly 10^-5 s (C₅H₉O₂* → C₅H₉O* + O*, +0.4 eV), though its fragments may rejoin. What that leaves can differ from the calculated gap. On Ru(0001) H₂ removes a better-held molecule of the layer in about 10^-1 s (C₅H₉O₂* + H₂ → tBuCOOH + H*, +0.9 eV), which may only thin it, as it's crowded. What that leaves can differ from the calculated gap. On SiO₂ heat removes a better-held molecule of the layer in about 10^-1 s (C₅H₉O₂* + H* → tBuCOOH, +1.8 eV), but that uses up the acidic H, and so only thins it. What that leaves can differ from the calculated gap."}}, "run_times": {"about": "Measured hours of all the calculations that this pair draws on, most of which other records share. A card is a GPU.", "programs": ["dft", "dft", "PET-MAD-S 1.6.0", "dft-python", "simple-dftd3 1.7"], "r²SCAN+rVV10": {"core_hours": 2915.69, "card_hours": 0.26}, "rev-vdW-DF2": {"core_hours": 219.95}, "optB88-vdW": {"core_hours": 273.83}, "HSE06-D3(BJ)": {"core_hours": 17.12, "card_hours": 0.12}, "ωB97M-V": {"core_hours": 49.5, "card_hours": 0.3}, "searches, and other runs": {"core_hours": 833.05, "card_hours": 0.28}}}